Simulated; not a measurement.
{"formula": "Cs2VCl4F2", "space_group": "C2/m", "property": "a calculation that gave no result", "of": {"calculation": "magnetocrystalline anisotropy", "settings": {"functional": "r2SCAN", "self-consistent": false}}, "method": {"name": "magnetocrystalline anisotropy, for the crystal as relaxed in r²SCAN+U+rVV10 (U = 1 eV on V)", "program": "dft"}, "notes": ["The remaining notes are on the crystal's structure and ground state.", "In our tests on five chlorides and bromides, the gap in r²SCAN with a U was up to 1.5 eV too narrow. We have tested no fluoride, whose gap may be several eV too narrow.", "r²SCAN+U+rVV10 can choose the wrong magnetic order, or give one to a crystal that really has none.", "A U can give moments to a compound with one d electron that really has none, as it does the metal SrVO₃, and VO₂, whose ions really pair."], "caution": "The crystal's structure or ground state is in some doubt; see the notes after the results.", "structure": {"cell": {"a": 11.602, "b": 7.106, "c": 5.697, "beta": 100.36}, "sites": [["Cs", "4i", 0.3332, 0, 0.669], ["V", "2a", 0, 0, 0], ["Cl", "8j", 0.0924, 0.2352, 0.8095], ["F", "4i", 0.1213, 0, 0.2413]], "relaxed_in": "r²SCAN+U+rVV10 (U = 1 eV on V)", "starting_structure": "a calculated one from the Alexandria database"}, "ground_state": {"method": "r²SCAN+U+rVV10", "program": "dft", "energy_above_hull_meV_per_atom": 2, "magnetic_order": "antiferromagnetic", "kind_of_order_is_decided_in_this_method": false}, "notes_on_the_results": {"notes": ["The anisotropy is not settled, since second variation couldn't be solved, and self-consistent runs alone aren't made for an order of so low a symmetry. The finest k-mesh has 24 points, with a smearing of 0.05 eV.", "The remaining notes are on the crystal's structure and ground state.", "The magnetic order is undecided, since the lowest states are too close to rank with confidence.", "The gap depends on the order: in r²SCAN+U+rVV10 and on the same k-points, another state, with a net moment of 1.0 μB per formula unit, has a gap that is 0.06 eV narrower."]}, "run_times": {"this_calculation": ["r²SCAN single point with force-theorem magnetic anisotropy, stopped by an error (18 atoms, 24 k-points, spin-polarised): 56 s on 16 vCPUs (Intel Xeon).", "r²SCAN single point (18 atoms, 24 k-points, spin-polarised): 21 s on 16 vCPUs (Intel Xeon).", "pymatgen, Ewald sums of magnetic dipoles: 2 s on 4 vCPUs (AMD EPYC).", "Together these used 21 vCPU-minutes."]}}